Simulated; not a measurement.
{"formula": "Ba4Nb2O9", "space_group": "P6_3/m", "property": "Seebeck coefficient against doping and temperature", "of": {"carriers": "electrons"}, "method": {"name": "Boltzmann equation at a constant relaxation time, on r²SCAN's bands with spin–orbit coupling", "program": "The DFT code and BoltzTraP2 26.3.1", "known_error": "In our only tests with gaps over 1 eV in r²SCAN, on three oxides and TiCoSb, whose gaps reach 2.2 eV, it fell short of all 14 measured coefficients, typically by a third. Our checks add no k-points between the lines that a note describes, so a value can occasionally be off by several times what they show, above all where many bands cross near an edge, as in a supercell."}, "notes": ["Each mass is that of one parabolic band with as many electrons and the same conductivity or Seebeck coefficient.", "The values without an axis are for grains of all orientations side by side.", "While one sign of carrier conducts, the coefficient depends on how the relaxation time changes with energy, and not on its length. The second set of values has scattering in proportion to the density of states, which in doped crystals missed measurements by more, nearly always falling short, and sometimes had the wrong sign.", "The highest power factor is sought among the dopings of 10¹⁷ to 10²¹ per cm³ that give the coefficient the carriers' own sign, and leave the Fermi level within 0.5 eV of the gap.", "Doping only moves the Fermi level in the static crystal's bands, which is crude at 10²¹ per cm³. Phonon drag and polarons are left out, and whether the crystal can be so doped or so heated isn't calculated.", "The remaining notes are on the crystal's structure and ground state.", "In a wide-gap oxide of Ti, V, Nb, Ta, Mo or W, the gap in r²SCAN is typically 0 to 15% below the measured edge of absorption, by our tests."], "structure": {"cell": {"a": 6.089, "c": 16.547}, "sites": [["Ba", "2a", 0, 0, 0.25], ["Ba", "2b", 0, 0, 0], ["Ba", "4f", "1/3", "2/3", 0.1351], ["Nb", "4f", "1/3", "2/3", 0.6591], ["O", "6h", 0.4733, 0.0431, 0.25], ["O", "12i", 0.1101, 0.3553, 0.6088]], "relaxed_in": "r²SCAN", "starting_structure": "a calculated one from the Materials Project"}, "values": {"net_doping_per_cm3": [1e+18, 1e+19, 1e+20, 1e+21], "seebeck_coefficient_microvolt_per_K": {"300 K": [-612, -415, -222, -65], "600 K": [-697, -499, -302, -119], "900 K": [-744, -546, -348, -157]}, "seebeck_coefficient_with_scattering_by_density_of_states_microvolt_per_K": {"300 K": [-561, -364, -173, -4], "600 K": [-642, -443, -246, -60], "900 K": [-692, -494, -296, -104]}, "seebeck_coefficient_by_axis_microvolt_per_K": {"a": {"300 K": [-613, -415, -222, -60], "600 K": [-692, -494, -297, -111], "900 K": [-739, -540, -343, -151]}, "c": {"300 K": [-611, -414, -222, null], "600 K": [null, null, null, null], "900 K": [null, null, null, null]}}, "conductivity_over_relaxation_time_1e18_per_ohm_m_s": {"300 K": [0.023, 0.23, 2.3, 17], "600 K": [0.016, 0.16, 1.6, 12], "900 K": [0.011, 0.11, 1.1, 8.8]}, "conductivity_over_relaxation_time_by_axis_1e18_per_ohm_m_s": {"a": {"300 K": [0.024, 0.24, 2.4, 17], "600 K": [0.017, 0.16, 1.6, 12], "900 K": [0.011, 0.11, 1.1, 8.5]}, "c": {"300 K": [0.022, 0.22, 2.1, null], "600 K": [null, null, null, null], "900 K": [null, null, null, null]}}, "fermi_level_above_the_conduction_band_bottom_eV": {"300 K": [-0.12, -0.06, 0.01, 0.12], "600 K": [-0.31, -0.19, -0.07, 0.08], "900 K": [-0.52, -0.34, -0.16, 0.03]}, "conductivity_mass_in_electron_masses": {"300 K": [1.2, 1.2, 1.2, 1.7], "600 K": [1.7, 1.7, 1.8, 2.4], "900 K": [2.6, 2.6, 2.6, 3.2]}, "seebeck_mass_in_electron_masses": {"300 K": [2.5, 2.5, 2.5, 2.2], "600 K": [2.4, 2.4, 2.4, 2.2], "900 K": [2.3, 2.3, 2.3, 2.2]}, "highest_power_factor_over_relaxation_time_1e10_W_per_m_K2_s": {"300 K": 13, "600 K": 20, "900 K": 23}, "doping_at_that_power_factor_per_cm3": {"300 K": 2e+20, "600 K": 4e+20, "900 K": 7e+20}, "seebeck_coefficient_at_that_power_factor_microvolt_per_K": {"300 K": -157, "600 K": -183, "900 K": -191}, "gap_of_these_bands_eV": 4.12}, "ground_state": {"method": "r²SCAN", "program": "dft", "energy_above_hull_meV_per_atom": 0, "magnetic_order": "none"}, "notes_on_the_results": {"notes": ["The bands have a gap of 4.12 eV, against a gap of 4.12 eV without spin–orbit coupling.", "The sums count the calculated bands' states within 1.2 eV of the band edges, with BoltzTraP2's limit on the Fermi function's argument (fd._FD_XMAX) set to 60. For the second set, our script finds the mean squared velocity at each energy in bins of 0.005 meV, on up to eight randomly shifted k-meshes.", "BoltzTraP2 interpolated the bands from 98 k-points that symmetry leaves distinct, and misses further points near the edges by about 3 meV. The crystal's lattice planes lie up to 16.5 Å apart, so each k-point near a band edge was put on a line of 12 across the zone, at right angles to those planes. As a check, the sums were repeated with lines of half as many, and with a Fourier series that is smoother from one line to the next, each time with other random shifts. That changes the given tables of Seebeck coefficients and conductivities by 4% or less, with a coefficient's size taken as at least 86 μV/K and at most 500. Any that it changes by over 5%, or doesn't give, is null, as is an axis's coefficient wherever its conductivity is. So is any mass or power factor that rests on one, or itself changes by over 10%, or whose best doping isn't settled."]}, "run_times": {"this_property": ["r²SCAN+SOC single point with band energies, 4 runs (30 atoms, 32 k-points): from 27 s (bands at 7 k-points) to 3.0 min (bands at 67 k-points) on 16 vCPUs, summing to 5.3 min.", "BoltzTraP2, band interpolation and Boltzmann transport, 3 runs (30 atoms, 36 bands): from 26 s (98 irreducible k-points) to 38 s (68 irreducible k-points) on 4 vCPUs (AMD EPYC), summing to 1.7 min.", "Together these used 92 vCPU-minutes."]}}